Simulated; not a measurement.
{"formula": "Sb2Se2S", "space_group": "R3m", "property": "second-order optical susceptibility", "method": {"name": "r²SCAN perturbation theory to third order, for the electrons at low frequency with the ions held, on the structure from r²SCAN+rVV10", "program": "The DFT code, with our own scripts for the figures over directions", "known_error": "The error of these figures isn't known, since our tests against measurement counted no such run."}, "notes": ["The response has local fields but no excitons, and keeps r²SCAN's own gap, which is about 0.5 eV on its k-mesh, though a mesh can miss the band edges.", "The values leave out spin–orbit coupling.", "The remaining notes are on the crystal's structure and ground state.", "Without spin–orbit coupling, a narrow gap in r²SCAN+rVV10 of a compound of Sb, Te, Hg or Tl can be too wide as well as too narrow.", "With spin–orbit coupling a gap in r²SCAN+rVV10 is usually too narrow, so it needn't be nearer the real one than the gap without."], "caution": "Some of these results are doubtful; see the notes after them.", "structure": {"cell": {"a": 3.983, "c": 28.615}, "sites": [["Sb", "3a", 0, 0, 0], ["Sb", "3a", 0, 0, 0.2004], ["Se", "3a", 0, 0, 0.388], ["Se", "3a", 0, 0, 0.5997], ["S", "3a", 0, 0, 0.8189]], "relaxed_in": "r²SCAN+rVV10", "starting_structure": "a calculated one from the Alexandria database"}, "values": {"powder_d_pm_per_V": null, "largest_d_with_pump_and_harmonic_polarised_alike_pm_per_V": null}, "ground_state": {"method": "r²SCAN+rVV10", "program": "dft", "energy_above_hull_meV_per_atom": 47, "magnetic_order": "none"}, "notes_on_the_results": {"notes": ["This run failed a check, so its figures are only in these notes, as calculated, and aren't given as values. In r²SCAN+rVV10 the least direct gap is only 0.52 eV, under our limit of 0.7 eV, below which a response of third order depends strongly on the gap, and may not be converged.", "d = χ⁽²⁾/2 in pm/V, with x along a and z along c: d₂₂ = +475, d₃₁ = +259, d₃₃ = +110, and symmetry gives the rest.", "Kurtz and Perry's root mean square over orientations, as for a powder, is 426 pm/V. With the pump and its harmonic polarised alike, d reaches 634 pm/V, at θ = 68° from z and φ = −30° from x.", "The electrons' refractive index at low frequency is 4.841 for light polarised across c and 3.519 along it. Miller's ratio, the powder's d over the cube of the mean susceptibility of 18.8, is 0.065 pm/V. The run bounds its own numerical error at 0.51 pm/V in an entry of d.", "The remaining notes are on the crystal's structure and ground state.", "Another structure of this formula, one from OQMD in space group R-3m, lies 23 meV per atom below the crystal."]}, "run_times": {"this_property": ["r²SCAN DFPT Raman tensors and χ⁽²⁾ with their ground state (5 atoms, 6×6×6 k-mesh, 16×16×16 k-mesh for the density and further k-points of its own for the field's response): 8.9 min on 16 vCPUs (Intel Xeon)."]}}